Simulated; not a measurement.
{"formula": "Na2Te2O5", "space_group": "C2/c", "property": "point defect", "of": {"defect": "Pr on Na's site", "site": ["Na", "8f", 0.1709, 0.0068, 0.706]}, "method": {"name": "r²SCAN supercell at one k-point, searched from several starting structures in PBEsol, corrected for its size, and set against HSE06's band edges, with the 4f electrons of Pr held in the core, as many as Pr³⁺ has", "program": "VASP 6.6.1, with our DFT code for the band edges and the permittivity, and pydefect 0.10.1 for the correction", "known_error": "This sort of defect wasn't checked systematically, but donors' levels deeper than 0.1 eV were 0.4 eV from measured ones on average, and anion vacancies' 0.6 eV; any level at which the 4f shell of Pr gains or loses an electron is missing, and so is any charge that needs one; formation energies were 0.5 eV off for Schottky and Frenkel pairs, nearly all in halides, and a like calculation of neutral oxygen vacancies was 0.8 eV off."}, "notes": ["Charges from +2 to 0 were calculated, in a supercell of 72 atoms whose images lie 9.8 Å apart. There, at one mean-value k-point, away from Γ, VASP relaxed twelve defect structures with PBEsol, and then, with r²SCAN, the best at each charge that the defect held. A relaxation stops, often at its first step in the second functional, once it is predicted to gain under 4 meV more in the first or 8 meV in the second, and that gain is counted. One that runs out of steps may have up to 50 meV left. The size correction (after Kumagai and Oba) uses a static permittivity of 6 to 40 by axis. Of two sites it is on the one that is lowest at a charge of +2, by 0.18 eV in PBEsol. Its other charges were started only there, and on another site its levels may differ.", "The competing phases have Pr only as trivalent, so a real phase with another valence could raise the defect's least cost.", "The remaining notes are on the crystal's structure and ground state.", "The gap in r²SCAN is typically 20 to 30% too narrow, by our tests."], "caution": "Some of these results are doubtful; see the notes after them.", "values": {"host_band_gap_eV": 4.09, "stable_charges": [2, 0], "further_charges_may_be_stable": true, "transition_levels": [{"charges": "+2/0", "above_valence_band_eV": 2.56, "below_conduction_band_eV": 1.53}], "formation_energy_with_fermi_level_at_valence_band_top_eV": {"+2": -2.2, "+1": 0.54, "0": 2.91}, "formation_energy_with_fermi_level_in_mid_gap_eV": 1.89, "growth_for_these_energies": {"favours_the_defect": "most", "chemical_potentials_from_elements_at_0_K_eV": {"Pr": -7.51, "Na": -2.41}, "in_equilibrium_with": ["elemental Te", "solid Na₂TeO₃ from the Materials Project", "solid Pr₂Te₄O₁₁ from the Materials Project"]}, "capture_of_a_carrier": {"charge_before": 0, "captures": "hole", "zero_phonon_line_eV": 2.37, "relaxation_energy_eV": 1.1, "mean_phonon_energy_meV": 44, "huang_rhys_factor": 25.0, "classical_barrier_to_nonradiative_capture_eV": 0.37, "emission_peak_if_radiative_eV": 1.27, "emission_width_at_300_K_eV": 0.62}}, "structure": {"cell": {"a": 23.513, "b": 4.894, "c": 9.741, "beta": 102.63}, "sites": [["Na", "8f", 0.0511, 0.0174, 0.4111], ["Na", "8f", 0.1709, 0.0068, 0.706], ["Te", "8f", 0.06, 0.4954, 0.1779], ["Te", "8f", 0.1896, 0.4114, 0.4537], ["O", "8f", 0.046, 0.47, 0.861], ["O", "8f", 0.0523, 0.1194, 0.1549], ["O", "8f", 0.1459, 0.4958, 0.248], ["O", "8f", 0.1475, 0.0989, 0.4621], ["O", "8f", 0.2469, 0.252, 0.3654]], "relaxed_in": "r²SCAN", "starting_structure": "a measured one from the Crystallography Open Database"}, "ground_state": {"method": "r²SCAN", "program": "our DFT code", "energy_above_hull_meV_per_atom": 0, "magnetic_order": "none"}, "notes_on_the_results": {"notes": ["Aligned by the mean electrostatic potential, HSE06's valence-band top lies 0.48 eV below r²SCAN's, and its conduction-band bottom 0.26 eV above r²SCAN's, whose gap is 3.35 eV with the supercell's settings. These values leave out spin–orbit coupling, which narrows the ground state's gap by 0.04 eV. Unless it is said below, a deep level stays put while those edges move, so its depth changes by that edge's shift.", "The level (+2/0) takes more than one electron at once (negative U), and there the charge +1 lies 0.19 eV higher.", "At a charge of +2, it has 7 O at 2.39 to 2.59 Å, where Na had 7 O at 2.36 to 2.79 Å. At a charge of 0, it has 7 O at 2.29 to 2.71 Å, where Na had 7 O at 2.36 to 2.79 Å, and lies 0.3 Å off the site.", "At a charge of 0 the defect can capture a hole from the valence-band top, which frees 2.37 eV. The atoms then move, by 4.9 amu^½ Å in mass-weighted distance, and give 1.10 eV to phonons, so the emission peaks at 1.27 eV. Of that relaxation, 0.38 eV is the correction for the cell's size, mostly for the ions' polarisation beyond it. The motion and its forces are only those within the cell. By the forces that set off that motion, the phonons' mean energy is 44 meV, and so the Huang–Rhys factor is 25. That makes the band 0.52 eV wide at half its height in the cold, and 0.62 eV at 300 K. The two states' parabolas cross 0.37 eV up, which is the classical barrier to capture without light. Any error in HSE06's gap passes into these energies. This capture is at the level (+1/0), 2.37 eV above the valence-band top and 1.72 eV below the conduction-band bottom. That isn't among the levels above, since the state at a charge of +1 misses being stable by 0.19 eV where it comes nearest. In that state, with one unpaired electron and 54% of the atoms' spin on one Te, it has 7 O at 2.36 to 2.57 Å, where Na had 7 O at 2.36 to 2.79 Å. Stiff modes rule the phonons' mean energy, so the Huang–Rhys factor is a lower bound. This isn't the light of a transition within Pr's own d or f shells, which wasn't calculated. The hole is taken from its band's edge, though by this method it first traps itself in this crystal, by 0.44 eV, which would lower the zero-phonon line by as much. In our tests in GaN, this method's emission peaks were 0.15 to 0.9 eV too low.", "The 4f electrons of Pr are held in the core, so any band edge, level or trapping that they would bring is left out. No run was made at a negative charge, since the search stops where PBEsol shows no level of the defect's own for more electrons, so such a state isn't ruled out.", "O₂ is taken as no richer than at 1000 K and 1 bar, and all else is at 0 K. With the Fermi level less than 1.10 eV above the valence-band top its energy is below zero, so it would form until it had pushed the Fermi level back.", "Only the nearest neighbours are listed, so longer bonds may be left out. HSE06 often makes so wide a gap too narrow, by a few tenths of an eV or, in the widest, by over 2 eV, so levels may lie further from one edge or both than is given, and one just inside the true gap may be missed. The edges' error also passes into the formation energies of charged states, and of those with a shallow or localised carrier."]}, "run_times": {"this_property": ["Our DFT code, r²SCAN single point (36 atoms, 25 k-points): 34 s on 4 vCPUs (Intel Xeon Platinum 8259CL).", "Our DFT code, HSE06 single point with band energies (36 atoms, 10 k-points, bands at 4 k-points): 4.7 min on 16 vCPUs (Intel Xeon).", "Our DFT code, r²SCAN single point with band energies (36 atoms, 36 k-points, bands at 4 k-points): 36 s on 4 vCPUs (Intel Xeon 6975P-C).", "Our DFT code, r²SCAN DFPT Γ-point phonons, permittivity and Born charges with their ground state (36 atoms, 25 k-points, further k-points of its own for the field's response): 8 s on one H100 GPU.", "pydefect, finite-size charge corrections, 11 runs: 2 to 5 s each on 4 vCPUs (AMD EPYC), summing to 29 s.", "Its runs, timed or not, include those on the perfect crystal, and any on an element, but not those behind its hull of competing phases."]}}